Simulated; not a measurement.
{"title": "Bi dissolved in W₂C", "series": ["Bi in conducting carbides, on a metal's site", "Bi in conducting carbides, on a non-metal's site", "Guests in W₂C, on the C site", "Guests in W₂C, on the W site"], "method": "Plane-wave PAW DFT in our DFT code, in a neutral periodic cell of the ideal crystal, of fixed size, at 0 K, with no zero-point energy or spin–orbit coupling. The learned potential PET-OMat-S 1.0 proposed starting structures, and gives none of the values. r²SCAN relaxed them with quicker settings: a 2×2×2 k-mesh, a smearing of 0.2 eV, coarser grids, larger cores for a host's late metals, and plane waves that fade out around 390 eV. r²SCAN's energies are single points at those structures, on a 6×6×6 mesh (interpolated from a coarser one) with that cutoff at 390 eV and a search for lower electronic and magnetic states, and are extrapolated from a smearing of 0.1 eV to none. PBEsol, RPBE and optB86b-vdW gave single points on the coarse mesh, with spin only where r²SCAN has moments and with those structures stretched to each one's own lattice, and take r²SCAN's correction for the mesh.", "definitions": "A solution energy is that of putting one guest atom in the crystal, and is positive where that costs energy. The guest comes from rhombohedral Bi. A removed host atom goes to a reservoir at either of two limits. Each is where the host meets that pure element (body-centred cubic W; diamond) or, if that comes first, where the other element's vacancies cost nothing. Each method has its own limits, which are named as in r²SCAN. These are outer bounds, which ignore antisites, the host's other compounds and any that the guest would form. A relaxation volume is by how much the defect would swell the crystal at a fixed shape (which the bulk modulus also assumes), from the cell's pressure. The strain energy is roughly what that swelling would take off the solution energy, and hasn't been taken off. A route's highest saddle includes the making of any vacancy, and so is its activation energy in equilibrium, along its easiest direction. Routes and sites that aren't listed aren't compared, and may be lower.", "known_errors": "These solution energies haven't been checked against measurements. In compounds, activation energies were on average 51% off the measured ones, and 9 of 10 were too high. That misses our mark for the values. In tests, a final mesh 1.6 times as dense moved 9 solution energies by 0.03 eV on average (0.9% of their size, and 0.06 eV at most). Cells of twice the size moved 15 solution energies by 0.05 eV on average (1.4% of their size, and 0.19 eV at most). VASP in our DFT code's place moved 9 solution energies by 0.01 eV on average (0.3% of their size, and 0.03 eV at most).", "doubts": ["Some of these results are doubtful; see the notes after them."], "host": {"name": "W₂C", "structure": "ε-Fe₂N type, a hexagonal metal with half its octahedral holes filled", "space_group": "P-31m (162)", "r²SCAN lattice constants, Å": [5.226, 5.226, 4.745], "r²SCAN bulk modulus, GPa": 352, "supercell": "108 sites, at least 11.48 Å from their images", "formation energy, eV per atom": {"r²SCAN": -0.03, "PBEsol": -0.08, "RPBE": -0.05, "optB86b-vdW": -0.07}, "r²SCAN mean Bader charges, e": {"W": 0.89, "C": -1.78}, "r²SCAN chemical potentials, in eV from the pure elements'": {"W-rich": {"W": 0.0, "C": -0.08}, "C-rich": {"W": -0.04, "C": 0.0}}}, "sites": {"on the W site": {"solution energy, eV": {"against pure W": {"r²SCAN": 5.77, "PBEsol": 5.55, "RPBE": 5.51, "optB86b-vdW": 5.49}, "W-rich": {"r²SCAN": 5.77, "PBEsol": 5.53, "RPBE": 5.48, "optB86b-vdW": 5.47}, "C-rich": {"r²SCAN": 5.73, "PBEsol": 5.42, "RPBE": 5.43, "optB86b-vdW": 5.39}}, "agreement": "r²SCAN, PBEsol, RPBE and optB86b-vdW put its value against pure W from 5.49 to 5.77 eV, a spread of 5% of r²SCAN's value.", "in r²SCAN": {"guest's nearest atoms' distances, Å": {"C": [2.33, 2.39, 2.39], "W": [2.89, 2.89, 2.91, 3.02, 3.02]}, "guest's Bader charge, e": 0.56, "guest's Bader volume, Å³": 17.7, "guest's moment, μB": 0.0, "relaxation volume, Å³": 11.0, "those distances in the perfect crystal, Å": {"C": [2.1, 2.12, 2.12]}, "guest's distance from the site, Å": 0.19, "largest move of a host atom, Å": 0.29, "strain energy of the fixed cell, eV": 0.1, "atoms around the guest (x y z from it, Å)": "C -1.00 -1.74 1.18; C -0.96 1.59 -1.51; C 1.86 -0.04 -1.51; W -1.82 -0.10 2.24; W 0.83 -1.62 2.24; W 0.90 1.55 2.29; W 2.64 1.46 -0.21; W -0.06 3.02 -0.20; W 0.87 1.51 -2.59; W -2.70 1.57 -0.26; W 2.71 -1.56 -0.26; W -0.03 -3.14 -0.09; W -2.71 -1.60 -0.09; W 0.94 -1.52 -2.65; W -1.79 0.06 -2.65"}}, "on the C site": {"solution energy, eV": {"against pure C": {"r²SCAN": 9.38, "PBEsol": 9.27, "RPBE": 9.29, "optB86b-vdW": 9.04}, "W-rich": {"r²SCAN": 9.3, "PBEsol": 9.06, "RPBE": 9.19, "optB86b-vdW": 8.88}, "C-rich": {"r²SCAN": 9.38, "PBEsol": 9.27, "RPBE": 9.29, "optB86b-vdW": 9.04}}, "agreement": "r²SCAN, PBEsol, RPBE and optB86b-vdW put its value against pure C from 9.04 to 9.38 eV, a spread of 4% of r²SCAN's value.", "in r²SCAN": {"guest's nearest atoms' distances, Å": {"W": [2.52, 2.52, 2.52, 2.8, 2.8, 2.8], "C": [2.99, 3.11, 3.11, 3.11, 3.11, 3.11, 3.11]}, "guest's Bader charge, e": -0.01, "guest's Bader volume, Å³": 18.0, "guest's moment, μB": 0.0, "relaxation volume, Å³": 20.4, "those distances in the perfect crystal, Å": {"W": [2.1, 2.1, 2.1, 2.1, 2.1, 2.1]}, "guest's distance from the site, Å": 1.7, "largest move of a host atom, Å": 0.71, "strain energy of the fixed cell, eV": 0.34, "atoms around the guest (x y z from it, Å)": "W -2.39 0.00 0.80; W 1.19 2.07 0.80; W 1.19 -2.07 0.80; W -0.97 1.68 -2.02; W 1.94 0.00 -2.02; W -0.97 -1.68 -2.02; C 0.00 0.00 -2.99; C -2.63 -1.50 -0.67; C 0.02 -3.03 -0.67; C 2.62 1.53 -0.67; C -2.63 1.50 -0.67; C 2.62 -1.53 -0.67; C 0.02 3.03 -0.67; W -0.83 -1.43 2.84; W 1.65 0.00 2.84; W -0.83 1.43 2.84; W -1.73 -2.99 0.52; W -1.73 2.99 0.52; W 3.45 0.00 0.52", "each Wyckoff site's energy over the lowest, with the quicker settings, eV": [["1a", 0.0], ["2d", 0.35]]}}}, "compared": {"W-rich": {"lowest of these sites": {"r²SCAN": "W site", "PBEsol": "W site", "RPBE": "W site", "optB86b-vdW": "W site"}, "each route's highest saddle over the guest on its lowest site, or in a pair with a vacancy where that lies lower, eV": {"by W vacancies": {"r²SCAN": 4.33, "PBEsol": 4.44, "RPBE": 4.14, "optB86b-vdW": 4.27}}, "such a pair's depth under the lowest site, with its vacancy paid for and with no clusters, eV": {"on W sites": {"r²SCAN": 1.05, "PBEsol": 0.49, "RPBE": 0.8, "optB86b-vdW": 0.63}}}, "C-rich": {"lowest of these sites": {"r²SCAN": "W site", "PBEsol": "W site", "RPBE": "W site", "optB86b-vdW": "W site"}, "each route's highest saddle over the guest on its lowest site, or in a pair with a vacancy where that lies lower, eV": {"by W vacancies": {"r²SCAN": 4.33, "PBEsol": 4.44, "RPBE": 4.14, "optB86b-vdW": 4.27}}, "such a pair's depth under the lowest site, with its vacancy paid for and with no clusters, eV": {"on W sites": {"r²SCAN": 1.09, "PBEsol": 0.59, "RPBE": 0.85, "optB86b-vdW": 0.71}}}}, "notes_on_the_results": {"doubts": ["The route by W vacancies has doubts, which its own record lists."]}, "run_times": ["r²SCAN relaxation of the perfect supercell, in our DFT code (108 atoms): 67 s on 16 vCPUs (AMD EPYC).", "r²SCAN single points at the full cutoff, on the fine mesh with a search for lower electronic states, and on the coarse mesh, in our DFT code (108 atoms): 390 s on 32 vCPUs (AMD EPYC).", "single points in PBEsol, RPBE, optB86b-vdW, in our DFT code (108 atoms): 149 s on 8 vCPUs (AMD EPYC).", "relaxations of a reference crystal or molecule in each functional, in our DFT code, 8 runs (1 to 9 atoms): 4 to 70 s each on 8 vCPUs (AMD EPYC, Intel Xeon 6975P-C).", "a search for single sites' forms with the learned potential PET-OMat-S 1.0, which only proposes structures, 2 runs (108 atoms): 62 to 138 s each on 4 vCPUs (Intel Xeon).", "r²SCAN relaxations of one site, in our DFT code, 2 runs (108 atoms): 112 to 560 s each on 8 vCPUs (AMD EPYC 9755).", "r²SCAN single points at the full cutoff, on the fine mesh with a search for lower electronic states, and on the coarse mesh, in our DFT code, 2 runs (108 atoms): 33 to 35 s each on one H100.", "single points in PBEsol, RPBE, optB86b-vdW, in our DFT code, 2 runs (108 atoms): 10 s each on one H100."]}